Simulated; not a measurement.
{"formula": "LaAlO3", "space_group": "Pm-3m", "property": "spin–orbit splittings at the band edges", "method": {"name": "r²SCAN with spin–orbit coupling", "program": "dft", "known_error": "In our tests on 11 semiconductors with no atom heavier than tellurium, r²SCAN's split-off energies were typically 5% under the measured ones (in Carrier and Wei, arXiv:cond-mat/0403409), while its gaps are usually too narrow, and its spin splittings have had only one test against measurement (Sakano et al., arXiv:1205.3005)."}, "notes": ["The bands, and so the gap, were made self-consistent with spin–orbit coupling, with no atom moved.", "The crystal has an inversion, which with time reversal keeps every level twofold, so no band's spins are split.", "The remaining notes are on the crystal's structure and ground state.", "A measured crystal that otherwise matches it is reported with a distortion to a lower symmetry, which the calculated one lacks.", "The gap in r²SCAN is typically 20 to 30% too narrow, by our tests."], "structure": {"cell": {"a": 3.787}, "sites": [["La", "1a", 0, 0, 0], ["Al", "1b", 0.5, 0.5, 0.5], ["O", "3c", 0, 0.5, 0.5]], "relaxed_in": "r²SCAN", "starting_structure": "a calculated one from the Materials Project"}, "values": {"r²SCAN_gap_without_the_coupling_eV": 4.02, "r²SCAN_gap_with_the_coupling_eV": 4.01, "valence_top_at": "R", "conduction_bottom_at": "Γ", "valence_split_off_energy_eV": 0.019, "valence_spin_splitting_meV": 0, "valence_spin_splitting_coefficient_α_eV_Å": 0, "conduction_spin_splitting_meV": 0, "conduction_spin_splitting_coefficient_α_eV_Å": 0}, "measured": ["The measured band gap is 5.6 eV, an indirect gap, at room temperature, from Tauc plots, on a single crystal, for the crystal whose published structure has space group R-3c (Nepomniashchaia et al., Optical Materials Express, 2022).", "A measured gap includes the effects of vibrations and of spin–orbit coupling, which usually narrow it, and an optical one is lower again by the exciton's binding. Where the gap is indirect, a value that isn't said to be direct or indirect may be the lowest direct gap.", "Measured on LaAlO3 (R-3c): band gap 5.6 eV (single crystal, optical measurement).", "Measured on LaAlO3 (perovskite, R-3c): band gap 5.6 eV."], "ground_state": {"method": "r²SCAN", "program": "dft", "energy_above_hull_meV_per_atom": 0, "magnetic_order": "none"}, "notes_on_the_results": {"notes": ["Without the coupling, the valence edge at R is a threefold level. With it, the edge there is fourfold, counting spins, and a twofold level lies 19 meV lower, which is the split-off energy.", "Without the coupling, the conduction edge isn't a threefold level that lies clear of the other bands, so it gets no split-off energy."]}, "run_times": {"this_property": ["r²SCAN+SOC single point with band energies (5 atoms, 256 k-points, with a search for the band edges): 16 s on 4 vCPUs (Intel Xeon)."]}}